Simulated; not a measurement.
{"formula": "LaIrP", "space_group": "I4_1md", "property": "phonon spectrum", "method": {"name": "harmonic phonons by finite displacements in r²SCAN", "program": "The DFT code for the forces and phonopy 4.13 for the dynamical matrices, with our own scripts for the force constants, their interpolation and the sums", "known_error": "In our tests on crystals that r²SCAN makes metals without moments, the entropy at 298 K was typically 2% from the measured one and at worst 13% too low (13 crystals), the highest optical frequency at Γ, without any longitudinal shift, typically 4% and at worst 14% (14), and the zone's boundary wasn't tested. Those tests had phonopy's usual interpolation, and not this one, which hasn't been tested against measurement. It's least sure for the softest sound waves, which it can make too stiff or too soft, and so for the displacements, above all in layers, chains or molecules."}, "notes": ["The force constants are from frozen waves at 10 distinct wavevectors, on a superlattice that is at least 11 Å across.", "The electrons are smeared by 0.15 eV, which weakens any anomaly that comes from the Fermi surface.", "The sums over the modes are given whether or not the crystal survives to each temperature, and leave out anharmonicity, thermal expansion and the electrons' part.", "The k-points can move a metal's low modes far: in our tests a denser mesh raised one by half in one metal, and made a large imaginary one real in another.", "An instability that the Fermi surface causes between the calculated wavevectors could be missed, as could a weak one to a uniform strain.", "The Debye temperature is that of a Debye spectrum with the same mean frequency, and can lie far from the usual one, which rests on the sound waves.", "Wavevectors q are in the reciprocal axes of the conventional cell.", "The values leave out spin–orbit coupling.", "The remaining notes are on the crystal's structure and ground state.", "A real form can lie above another if it is made at high pressure or temperature. DFT can also misrank two forms, as r²SCAN puts rutile above anatase, and hcp Co above bcc."], "caution": "The crystal's structure or ground state is in some doubt; see the notes after the results.", "values": {"has_imaginary_modes": false, "highest_frequency_cm-1": 333, "optical_frequencies_at_gamma_cm-1": [81, 81, 85, 98, 98, 104, 104, 106, 143, 219, 219, 299, 316, 316, 332], "frequencies_at_zone_boundary_cm-1": {"q = (0, 0, 1)": [47, 47, 52, 52, 93, 93, 99, 99, 107, 107, 113, 113, 217, 217, 304, 304, 320, 320], "q = (1/2, 0, 1/2)": [48, 70, 74, 77, 84, 89, 96, 97, 105, 105, 123, 125, 169, 195, 302, 317, 322, 332], "q = (1/2, 1/2, 0)": [67, 67, 77, 77, 93, 93, 99, 99, 114, 114, 116, 116, 174, 174, 320, 320, 324, 324]}, "dispersion_cm-1": {"(ζ, 0, 0)": {"ζ = 0": [0, 0, 0, 81, 81, 85, 98, 98, 104, 104, 106, 143, 219, 219, 299, 316, 316, 332], "ζ = 1/4*": [41, 50, 69, 84, 85, 85, 98, 101, 103, 104, 108, 130, 195, 210, 301, 316, 319, 333], "ζ = 1/2": [46, 69, 77, 79, 84, 89, 93, 96, 104, 105, 123, 128, 169, 194, 302, 317, 323, 331], "ζ = 3/4*": [55, 63, 63, 70, 89, 92, 101, 102, 105, 106, 115, 119, 193, 208, 304, 315, 319, 323], "ζ = 1": [47, 47, 52, 52, 93, 93, 99, 99, 107, 107, 113, 113, 217, 217, 304, 304, 320, 320]}, "(ζ, ζ, 0)": {"ζ = 0": [0, 0, 0, 81, 81, 85, 98, 98, 104, 104, 106, 143, 219, 219, 299, 316, 316, 332], "ζ = 1/8*": [28, 30, 61, 80, 82, 89, 100, 101, 102, 105, 107, 135, 211, 211, 301, 314, 319, 333], "ζ = 1/4": [51, 55, 72, 76, 89, 94, 102, 105, 107, 111, 114, 122, 192, 192, 306, 313, 323, 333], "ζ = 3/8*": [64, 69, 72, 81, 87, 89, 104, 106, 111, 111, 118, 118, 178, 178, 312, 318, 324, 330], "ζ = 1/2": [67, 67, 77, 77, 93, 93, 99, 99, 114, 114, 116, 116, 174, 174, 320, 320, 324, 324]}, "(0, 0, ζ)": {"ζ = 0": [0, 0, 0, 81, 81, 85, 98, 98, 104, 104, 106, 143, 219, 219, 299, 316, 316, 332], "ζ = 1/4*": [12, 12, 28, 78, 78, 88, 99, 99, 104, 104, 106, 140, 219, 219, 299, 317, 317, 330], "ζ = 1/2": [25, 25, 55, 71, 71, 92, 100, 100, 105, 105, 106, 133, 219, 219, 298, 318, 318, 323], "ζ = 3/4*": [37, 37, 61, 61, 78, 96, 100, 100, 106, 106, 108, 123, 218, 218, 299, 313, 320, 320], "ζ = 1": [47, 47, 52, 52, 93, 93, 99, 99, 107, 107, 113, 113, 217, 217, 304, 304, 320, 320]}}, "density_of_states": {"bin_width_cm-1": 20, "percent_of_modes": [0, 1, 5, 14, 18, 23, 5, 0, 4, 5, 3, 0, 0, 0, 0, 12, 10]}, "mean_frequency_cm-1": 153, "mean_frequency_by_element_cm-1": {"La": 103, "Ir": 91, "P": 264}, "debye_temperature_of_the_mean_frequency_K": 293, "widest_gap_cm-1": 79, "branch_groups": [{"branches": 12, "range_cm-1": [0, 143], "kinetic_energy_percent": {"Ir": 48, "La": 48}}, {"branches": 2, "range_cm-1": [169, 219], "kinetic_energy_percent": {"P": 92}}, {"branches": 4, "range_cm-1": [298, 333], "kinetic_energy_percent": {"P": 95}}], "zero_point_energy_meV_per_atom": 28.4, "vibrational_free_energy_meV_per_atom": {"50 K": 28, "100 K": 22, "200 K": -1, "298 K": -35, "600 K": -183, "1000 K": -438}, "vibrational_entropy_J_per_K_mol_atoms": {"50 K": 5.4, "100 K": 14.9, "200 K": 28.7, "298 K": 37.8, "600 K": 54.7, "1000 K": 67.3}, "isochoric_heat_capacity_J_per_K_mol_atoms": {"50 K": 10.1, "100 K": 17.1, "200 K": 22.0, "298 K": 23.5, "600 K": 24.6, "1000 K": 24.8}, "isochoric_specific_heat_at_298_K_J_per_g_K": 0.195, "mean_on_site_force_constant_N_per_m": {"La": 94, "Ir": 114, "P": 138}, "rms_displacement_along_one_axis_at_298_K_Å": {"La": 0.083, "Ir": 0.082, "P": 0.084}, "rms_displacement_along_one_axis_at_0_K_Å": {"La": 0.036, "Ir": 0.033, "P": 0.049}, "rms_displacement_by_axis_at_298_K_Å": {"La": {"c": 0.084, "perpendicular to c": 0.082}, "Ir": {"c": 0.083, "perpendicular to c": 0.082}, "P": {"c": 0.075, "perpendicular to c": 0.089}}}, "structure": {"cell": {"a": 4.161, "c": 14.307}, "sites": [["La", "4a", 0, 0, 0], ["Ir", "4a", 0, 0, 0.4115], ["P", "4a", 0, 0, 0.5788]], "relaxed_in": "r²SCAN", "starting_structure": "a calculated one from the Materials Project"}, "ground_state": {"method": "r²SCAN", "program": "dft", "energy_above_hull_meV_per_atom": 36, "magnetic_order": "none"}, "notes_on_the_results": {"notes": ["For the interpolation, each force constant is shared among its pair's periodic images, with weights that fall as the seventh power of their distance, and the shares are then adjusted to meet Born and Huang's conditions of rotational invariance and zero stress. That leaves the modes at the superlattice's own wavevectors as they were calculated.", "The zone's boundary is listed only where a wave doubles the cell. The softest mode there has 63% of its kinetic energy on Ir and 29% on La, and moves the atoms mostly perpendicular to c.", "The dispersion's lines are in the reciprocal axes of the conventional cell, and run from Γ up to the wave that doubles the primitive cell. A point with * is interpolated, which is least sure for the lowest branches, and can make a real mode imaginary, or an imaginary one real.", "The remaining notes are on the crystal's structure and ground state.", "The crystal lies 36 meV per atom above another structure of this formula, one from Alexandria in space group P2_13."]}, "run_times": {"this_property": ["r²SCAN single point (6 atoms, 1,024 k-points): 28 s on 4 vCPUs (AMD EPYC).", "r²SCAN single point, 57 runs: from 24 s (6 atoms, 1,024 k-points) to 2.4 min (24 atoms, 256 k-points) on 16 vCPUs (AMD EPYC), summing to 80 min.", "phonopy, phonon spectrum and thermal properties from given force constants (6 atoms): 1 s on 4 vCPUs (Intel Xeon).", "phonopy, phonon spectrum and thermal properties from given force constants (6 atoms): 2 s on 1 vCPU (Intel Xeon).", "phonopy, phonon density of states from given force constants (6 atoms): 1 s on 1 vCPU (Intel Xeon).", "phonopy, phonon dispersion from given force constants (6 atoms): 1 s on 1 vCPU (Intel Xeon).", "Together these used 21 vCPU-hours."]}}